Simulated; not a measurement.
{"material": "amorphous Sn₄₂In₃₃Zn₂₅ oxide", "family": "amorphous oxide semiconductors", "design": {"base": "Sn", "second": "Zn", "second_percent": 25, "third": "In", "third_percent": 33, "fourth": null, "fourth_percent": 0}, "nominal_atomic_percent": {"In": 12.77, "O": 61.32, "Sn": 16.25, "Zn": 9.67}, "method": "One cell of this glass, which learned potentials quenched from the melt and DFT then relaxed. One cell's values scatter about the glass's. Springs kept the hot anions from pairing. So fast a quench leaves more disorder than a real glass has, and the composition may really crystallise or unmix. VASP then calculated the cells in r²SCAN+rVV10 at one k-point, without spin. A cell counts as relaxed if no force is over 0.15 eV/Å. A learned potential proposes how the ions follow a strain or a field, and directions in which it slides are pinned. That can leave one cell's modulus a fifth too high. The moduli are Voigt's averages, an upper bound. Neighbours are counted within 1.32 times the cation's usual distance to its three nearest anions, and their means are over the cations. The mean bond length averages each kind of bond's median. The formation energy is from the elements' crystals and molecules, whose runs had their own cutoff and k-meshes, with no correction. The electrons' responses are plain r²SCAN's. ε∞ is from our DFT code, by perturbation theory on a 3×3×3 mesh, with the cells as VASP had relaxed them. The ions' part of κ is VASP's, with Born charges from a finite field at one k-point. The spectrum is VASP's, of independent electrons on a 3×3×3 mesh, with the empty bands raised by HSE06's shift. Tauc's line is fitted where α is 30,000 to 200,000 per cm, and no gap is given where it ends well below the cells' lowest transitions. The index is at 633 nm, from our DFT code's ε∞, with that spectrum's dispersion.", "check_against_measurements": {"summary": "Against measurements on dense films and bulk glasses of oxides and oxynitrides, this method's mean error, and its root-mean-square error in a change, were: density 1% low and 5% (45 cases); Young's modulus 18% low and 21% (29 cases); index 1% high and 3% (34 cases); dielectric constant κ 3% low and 37% (76 cases); Tauc gap 13% low and 23% (31 cases, and 1 with no value). Over amorphous materials of all sorts, they were 1% high and 2% for 50 bond lengths, and 1% high and 13% for 53 coordination numbers. No formation energy or thermal conductivity was compared. Those cases had ε∞ from VASP's finite field at one k-point, so the index and κ with our DFT code's ε∞ haven't been compared with measurements.", "properties": {"density": {"bar": "met", "least_change_taken_as_resolved": "12%"}, "Young's modulus": {"bar": "missed, with an error in a change of 21% (23% among films), against a bar of 11% and 64% for predicting no change", "least_change_taken_as_resolved": "26%"}, "refractive index": {"bar": "missed, with an error in a change of 4.1% among films, against a bar of 3.5% and 19% for predicting no change", "least_change_taken_as_resolved": "7%"}, "dielectric constant κ": {"bar": "missed, with an error in a change of 37% (45% among films), against a bar of 15% and 90% for predicting no change", "least_change_taken_as_resolved": "57%"}, "mean bond length": {"bar": "missed, with an error in a change of 2.7% among films, against a bar of 2% and 22% for predicting no change", "least_change_taken_as_resolved": "4%"}, "mean coordination number": {"bar": "missed, with an error in a change of 13% (15% among films), against a bar of 10% and 69% for predicting no change", "least_change_taken_as_resolved": "17%"}}}, "atoms_in_the_cell": {"In": 12, "O": 59, "Sn": 16, "Zn": 9}, "density_g_per_cm3": 6.49, "youngs_modulus_gpa": 115.79, "mean_coordination": 5.459, "mean_bond_length_angstrom": 2.083, "formation_energy_ev_per_atom": -1.743, "static_dielectric_constant": 16.179, "refractive_index": 2.155, "bulk_modulus_gpa": 115.771, "shear_modulus_gpa": 43.422, "electronic_dielectric_constant": 4.362, "hse06_gap_between_levels_at_gamma_ev": 2.197, "failures": [], "structure_from_the_learned_potential": {"cubic_cell_side_angstrom": 10.728, "positions_angstrom": {"In": [[3.327, 8.969, 8.203], [9.757, 2.575, 6.398], [3.831, 1.066, 10.559], [4.555, 8.806, 5.032], [7.447, 4.056, 8.052], [5.228, 8.743, 0.11], [9.161, 3.292, 2.582], [9.992, 6.691, 7.852], [3.99, 4.292, 8.479], [6.793, 0.921, 4.749], [2.597, 9.559, 2.367], [9.274, 9.936, 6.924]], "O": [[3.2, 10.422, 4.27], [8.946, 2.085, 0.793], [8.733, 7.935, 1.022], [4.085, 3.212, 6.282], [0.837, 10.7, 2.483], [8.999, 4.539, 6.505], [5.545, 2.123, 0.958], [9.905, 10.283, 10.639], [6.266, 9.683, 4.026], [2.514, 2.472, 4.132], [6.67, 2.275, 7.103], [7.702, 1.727, 2.998], [2.112, 10.431, 9.115], [5.83, 3.9, 9.39], [1.147, 7.316, 8.77], [7.294, 9.657, 7.506], [5.783, 7.491, 1.795], [1.345, 8.598, 0.571], [2.579, 8.552, 6.269], [6.858, 4.486, 4.738], [10.439, 0.731, 7.896], [1.518, 5.479, 4.454], [7.939, 4.64, 1.222], [4.937, 8.254, 7.063], [3.348, 7.967, 3.407], [2.492, 4.858, 9.852], [5.127, 1.895, 3.916], [10.512, 9.763, 5.259], [0.778, 2.141, 9.939], [8.27, 7.444, 3.958], [0.351, 7.734, 2.922], [6.875, 9.864, 1.058], [8.15, 7.127, 6.603], [4.021, 10.168, 1.067], [0.575, 3.713, 1.955], [8.942, 9.874, 2.815], [4.922, 10.429, 9.195], [8.611, 0.864, 5.724], [6.796, 7.907, 9.67], [3.943, 4.615, 3.966], [5.238, 0.225, 6.177], [9.582, 5.145, 3.476], [9.607, 8.684, 8.558], [3.71, 7.665, 9.855], [10.319, 2.28, 4.15], [3.388, 2.275, 8.918], [2.52, 6.062, 1.683], [9.115, 2.909, 8.49], [2.353, 0.708, 6.548], [10.641, 6.873, 5.941], [4.932, 4.719, 1.664], [3.19, 5.469, 6.651], [0.107, 5.963, 0.606], [5.315, 6.8, 4.573], [2.849, 2.288, 1.369], [7.595, 0.666, 9.7], [1.066, 3.136, 6.877], [5.938, 5.569, 7.394], [8.628, 5.758, 9.129]], "Sn": [[8.869, 6.083, 0.315], [8.381, 5.74, 5.023], [1.999, 6.717, 10.5], [3.796, 1.344, 5.337], [6.628, 7.6, 7.725], [2.269, 3.983, 5.482], [0.692, 5.703, 2.642], [4.339, 6.355, 2.76], [6.262, 0.585, 7.997], [9.609, 1.461, 9.73], [1.643, 1.527, 8.202], [10.401, 9.195, 1.603], [7.243, 1.074, 1.138], [4.268, 3.052, 2.566], [5.15, 5.06, 5.59], [7.289, 8.61, 2.682]], "Zn": [[1.164, 1.956, 2.791], [6.257, 4.134, 0.441], [1.843, 6.845, 5.956], [1.634, 9.997, 5.443], [10.06, 8.047, 4.517], [0.579, 9.262, 9.443], [9.741, 0.445, 4.019], [8.214, 9.291, 9.956], [1.611, 3.554, 0.267]]}}, "structure_relaxed_by_dft": {"cubic_cell_side_angstrom": 10.716, "positions_angstrom": {"In": [[3.324, 8.953, 8.195], [9.744, 2.578, 6.382], [3.803, 1.046, 10.55], [4.558, 8.794, 5.037], [7.441, 4.051, 8.044], [5.22, 8.73, 0.115], [9.147, 3.294, 2.588], [9.993, 6.684, 7.839], [3.975, 4.278, 8.468], [6.785, 0.925, 4.748], [2.584, 9.529, 2.371], [9.266, 9.919, 6.92]], "O": [[3.202, 10.411, 4.256], [8.938, 2.093, 0.8], [8.727, 7.931, 1.018], [4.079, 3.201, 6.278], [0.829, 10.693, 2.489], [8.994, 4.542, 6.495], [5.536, 2.119, 0.956], [9.883, 10.282, 10.628], [6.261, 9.67, 4.027], [2.499, 2.464, 4.132], [6.669, 2.273, 7.086], [7.686, 1.732, 3.0], [2.119, 10.423, 9.118], [5.813, 3.896, 9.371], [1.159, 7.308, 8.748], [7.29, 9.644, 7.52], [5.772, 7.483, 1.802], [1.344, 8.592, 0.565], [2.588, 8.555, 6.26], [6.855, 4.465, 4.717], [10.428, 0.724, 7.894], [1.52, 5.472, 4.436], [7.93, 4.645, 1.223], [4.937, 8.235, 7.065], [3.336, 7.944, 3.422], [2.491, 4.85, 9.842], [5.121, 1.894, 3.911], [10.499, 9.76, 5.255], [0.779, 2.13, 9.936], [8.263, 7.435, 3.944], [0.355, 7.734, 2.908], [6.868, 9.852, 1.049], [8.15, 7.136, 6.584], [4.012, 10.148, 1.08], [0.567, 3.713, 1.952], [8.925, 9.869, 2.811], [4.916, 10.413, 9.195], [8.597, 0.856, 5.728], [6.79, 7.87, 9.676], [3.94, 4.602, 3.955], [5.226, 0.218, 6.179], [9.57, 5.145, 3.475], [9.596, 8.664, 8.558], [3.708, 7.65, 9.848], [10.3, 2.29, 4.163], [3.388, 2.268, 8.908], [2.519, 6.056, 1.677], [9.115, 2.918, 8.482], [2.345, 0.703, 6.542], [10.644, 6.871, 5.934], [4.939, 4.715, 1.664], [3.19, 5.463, 6.638], [0.101, 5.968, 0.589], [5.319, 6.783, 4.573], [2.841, 2.278, 1.371], [7.582, 0.684, 9.688], [1.065, 3.132, 6.876], [5.954, 5.563, 7.371], [8.612, 5.748, 9.103]], "Sn": [[8.85, 6.087, 0.298], [8.365, 5.738, 5.015], [1.998, 6.711, 10.483], [3.786, 1.34, 5.329], [6.63, 7.584, 7.724], [2.257, 3.976, 5.474], [0.685, 5.704, 2.63], [4.332, 6.342, 2.76], [6.252, 0.587, 7.994], [9.595, 1.466, 9.723], [1.639, 1.523, 8.195], [10.385, 9.196, 1.594], [7.237, 1.075, 1.139], [4.273, 3.043, 2.552], [5.148, 5.041, 5.581], [7.278, 8.601, 2.677]], "Zn": [[1.165, 1.948, 2.78], [6.256, 4.122, 0.43], [1.859, 6.848, 5.926], [1.631, 9.986, 5.42], [10.057, 8.042, 4.509], [0.576, 9.26, 9.43], [9.724, 0.451, 4.015], [8.198, 9.277, 9.946], [1.6, 3.552, 0.266]]}}, "run_times": ["r²SCAN response to a field in our DFT code, 4 runs (96 to 101 atoms): 26 to 31 s each on one H100."]}